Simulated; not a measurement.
{"formula": "Ag4Sb3Se8", "space_group": "R-3m", "property": "plasma frequency and Fermi velocity", "method": {"name": "r²SCAN+rVV10", "program": "The DFT code and BoltzTraP2 26.3.1", "known_error": "In our tests on 28 metals, its plasma frequencies missed the measured ones by 13% in the median and were mostly too high, most of all in the magnets Fe and FeSn, at 1.7 and 2.6 times the measured."}, "notes": ["BoltzTraP2 interpolated the bands from 489 irreducible k-points. The sums over the Fermi surface are at 300 K, without spin–orbit coupling. The plasma frequency is Drude's, unscreened. All electrons are taken to have one mean free path λ, which isn't calculated. Correlations that make electrons heavier are left out."], "values": {"plasma_frequency_eV": 2.52, "rms_fermi_velocity_1e5_m_per_s": 3.2, "resistivity_times_mean_free_path_1e-16_ohm_m2": 26.9, "lowest_plasma_frequency_eV": 2.43, "highest_plasma_frequency_eV": 2.57, "resistivity_times_mean_free_path_along_best_axis_1e-16_ohm_m2": 26.0, "resistivity_times_mean_free_path_along_worst_axis_1e-16_ohm_m2": 29.1}, "structure": {"cell": {"a": 7.935, "c": 20.688}, "sites": [["Ag", "3a", 0, 0, 0], ["Ag", "3b", 0, 0, 0.5], ["Ag", "6c", 0, 0, 0.3671], ["Sb", "9d", 0.5, 0, 0.5], ["Se", "6c", 0, 0, 0.245], ["Se", "18h", 0.1581, 0.8419, 0.0842]], "relaxed_in": "r²SCAN+rVV10", "starting_structure": "a calculated one from the Alexandria database"}, "ground_state": {"method": "r²SCAN+rVV10", "program": "dft", "energy_above_hull_meV_per_atom": 74, "magnetic_order": "none"}, "notes_on_the_results": {"notes": ["The plasma frequency is 2.57 eV in the ab plane and 2.43 along c, with a root mean square of 2.52. On their own k-mesh, these sums have 0.59 states per eV and atom at the Fermi level.", "The resistivity times λ is 26.0 × 10⁻¹⁶ Ω m² in the ab plane and 29.1 along c, with a harmonic mean of 26.9."]}, "run_times": {"this_property": ["r²SCAN+rVV10 single point with band energies, 7 runs (15 atoms, 5×5×5 k-mesh): from 10 s (bands at 80 k-points) to 71 s (bands at 489 k-points) on 16 vCPUs, summing to 4.2 min.", "BoltzTraP2, band interpolation and Boltzmann transport, 4 runs (15 atoms, 5 bands): from 2 s (32 irreducible k-points) to 3 s (489 irreducible k-points) on 4 vCPUs (Intel Xeon), summing to 9 s.", "Together these used 69 vCPU-minutes."]}}